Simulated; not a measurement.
{"formula": "Ti3Ta", "space_group": "Imm2", "property": "magnetic ground state among collinear orders", "method": {"name": "r²SCAN", "program": "dft", "known_error": "On metals with no moment on V to Ni or in an f shell in our tests, it told rightly whether a magnet has a net moment or is an antiferromagnet in 4 of 7, gave moments to 7 of 18 that have no magnetic order, and made weak magnets' moments several times too large. Its competing phases and elements may have used any of our builds. Put on one zero, their energies agreed within 0.13 meV per atom in nine of ten, but about one magnetic run in fifty ended in another state."}, "notes": ["The moments are spins alone, and a site's is that within a sphere whose radius is about 0.4 of its atom's shortest bond.", "A label such as Ti1 counts that element's sites, in the structure's order.", "The values with spin–orbit coupling rest on a further run, with no atom moved and the spins started along c. All the others leave it out."], "caution": "Some of these results are doubtful; see the notes after them.", "structure": {"cell": {"a": 2.787, "b": 9.458, "c": 5.329}, "sites": [["Ti", "2a", 0, 0, 0], ["Ti", "4d", 0, 0.2499, 0.2754], ["Ta", "2b", 0, 0.5, 0.0085]], "relaxed_in": "r²SCAN", "starting_structure": "a calculated one from the Alexandria database"}, "values": {"magnetic_order": "antiferromagnetic", "kind_of_order_is_decided_in_this_method": false, "net_moment_μB_per_formula_unit": 0.0, "site_moments_μB": {"Ti1": [0.37, -0.37], "Ti2": [0.4, -0.4]}, "with_spin_orbit": {"sizes_of_spin_moments_μB": {"Ti": 0.38}}, "without_it_on_the_same_k_points": {"sizes_of_spin_moments_μB": {"Ti": 0.37}}, "list_of_orders": [{"order": "the ground state's order (spins opposed in all of the Ti1–Ti2 pairs at 2.98 Å)", "energy_meV_per_magnetic_atom": -1.7}, {"order": "no moments", "energy_meV_per_magnetic_atom": 0}]}, "ground_state": {"method": "r²SCAN", "program": "dft", "energy_above_hull_meV_per_atom": 77}, "notes_on_the_results": {"notes": ["By their coarse meshes of k-points, the list's energies can be several meV off.", "The magnetic order is undecided, since the lowest states are too close to rank with confidence. The values are for one of them. Spins are parallel out to 2.79 Å, and opposed in all of the Ti1–Ti2 pairs at 2.99 Å and in all of the Ti2–Ti2 pairs at 3.01 Å. The spins form alternating (100) layers, 1.4 Å apart. DFT often gives a metal weak moments that the real one lacks, so this one's may not be real.", "This is the lowest state found from ten collinear starts. The list's distances and energies, per Ti, are from rougher runs with fewer k-points, on the structure relaxed from parallel spins. With the two compared states relaxed and with the full k-points, this state lies 3.7 meV per Ti below the state without moments."]}}